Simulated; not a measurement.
{"formula": "RbBiZnO3", "space_group": "P2_1/m", "property": "spin–orbit splittings at the band edges", "method": {"name": "r²SCAN with spin–orbit coupling", "program": "dft", "known_error": "In our tests on 11 semiconductors with no atom heavier than tellurium, r²SCAN's split-off energies were typically 5% under the measured ones (in Carrier and Wei, arXiv:cond-mat/0403409), while its gaps are usually too narrow, and its spin splittings have had only one test against measurement (Sakano et al., arXiv:1205.3005)."}, "notes": ["The bands, and so the gap, were made self-consistent with spin–orbit coupling, with no atom moved.", "The crystal has an inversion, which with time reversal keeps every level twofold, so no band's spins are split.", "Coordinates of k are in the reciprocal axes of the conventional cell.", "The remaining notes are on the crystal's structure and ground state.", "The gap of an oxide of Zn, Cd, In or tetravalent Sn in r²SCAN is often half the real one.", "With spin–orbit coupling a gap in r²SCAN is usually too narrow, so it needn't be nearer the real one than the gap without."], "structure": {"cell": {"a": 8.063, "b": 3.477, "c": 8.007, "beta": 96.49}, "sites": [["Rb", "2e", 0.1818, 0.25, 0.1423], ["Bi", "2e", 0.1731, 0.25, 0.6069], ["Zn", "2e", 0.5799, 0.25, 0.1168], ["O", "2e", 0.5289, 0.25, 0.859], ["O", "2e", 0.8204, 0.25, 0.2035], ["O", "2e", 0.9133, 0.25, 0.599]], "relaxed_in": "r²SCAN", "starting_structure": "a calculated one from the Alexandria database"}, "values": {"r²SCAN_gap_without_the_coupling_eV": 2.43, "r²SCAN_gap_with_the_coupling_eV": 2.2, "valence_top_at": "near k = (0, 0.17, 0)", "conduction_bottom_at": "zone-boundary point k = (0, 0, 0.5)", "valence_spin_splitting_meV": 0, "valence_spin_splitting_coefficient_α_eV_Å": 0, "conduction_spin_splitting_meV": 0, "conduction_spin_splitting_coefficient_α_eV_Å": 0}, "ground_state": {"method": "r²SCAN", "program": "dft", "energy_above_hull_meV_per_atom": 76, "magnetic_order": "none"}, "notes_on_the_results": {"notes": ["Without the coupling, neither edge is a threefold level that lies clear of the other bands, so no split-off energy is given."]}, "run_times": {"this_property": ["r²SCAN+SOC single point with band energies (12 atoms, 48 k-points, with a search for the band edges over many further k-points): 16 s on 16 vCPUs (Intel Xeon)."]}}